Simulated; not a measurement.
{"molecule": "TiCl(OEt)", "what": "The cross section and rate for the ionisation of chloro(ethoxo)titanium by electrons, with its polarisability, in the gas", "formula": "C2H5ClOTi", "ligands": {"OEt": "ethoxo"}, "about": "Each species is calculated as one molecule in vacuum, in its lowest form found. Molecules are chosen to fill series, and some have never been made.", "series": ["The ions of MCl(OEt), in the gas", "The ions of TiClX, in the gas", "The ions of TiClₙ(OEt), in the gas", "The ions of TiCl₂₋ₙ(OEt)ₙ, in the gas"], "method": {"structure": "The lowest form found of the neutral, a triplet, from starts that the learned potential OrbMol-v2 proposed. It was relaxed in ωB97X-D3(BJ), in PySCF.", "cross_section": "The binary-encounter-Bethe (BEB) model of Kim and Rudd (Phys. Rev. A 50, 3954), a formula with no fitted constant, on the binding and kinetic energies of Hartree–Fock orbitals from PySCF 2.15.1. Those are in def2-TZVP. The level with the largest share (99%) of the orbital that ωB97X-D3(BJ)'s ion lacks is moved to ωB97M-V's vertical ionisation energy, as is any that lies above that, and the others keep Hartree–Fock's energies, which are often too deep. The rates depend strongly on those levels, so they're rougher than the peak. It's the total over all the ions that a collision gives, but leaves out excitation followed by autoionisation. Orbitals of like energies are listed together. Atoms beyond Ne have that basis uncontracted, and SBKJC core potentials, after Huo and Kim (Chem. Phys. Lett. 319, 576). Ionisation from those cores is left out.", "on_G₀W₀'s_levels": "The same sum, on ωB97X-D3(BJ)'s orbitals in that basis, with their binding energies from PySCF's G₀W₀ (density-fitted, by analytic continuation), and with no level moved. Each estimates a band of the photoelectron spectrum, without spin–orbit coupling, though beyond about 20 eV a real band often breaks up into satellites. Levels that DFT puts deeper than 40 eV only keep DFT's energies, and are marked so. A level's make-up is Löwdin's, in the free atoms' orbitals. Each spin has levels of its own, which only roughly stand for the ion's multiplets.", "dipole_and_polarisability": "ωB97M-V without its VV10 term, in PySCF, with all electrons in x2c-TZVPPall and diffuse functions. The polarisability is the electronic part alone, from the dipole in small static fields."}, "checks_against_measurements": ["On 1 measured peak cross section of a transition metal's compound, BEB on Hartree–Fock's levels is off by 0.30 Å² (2.0%), but that is too few to judge. BEB on G₀W₀'s levels is off by 9.7%.", "The rates, and the cross sections away from the peak, aren't checked.", "On 23 measured first photoelectron bands of transition metals' compounds (mostly closed shells), G₀W₀ is off by a mean of 0.25 eV (2.6%) and at most 0.7 eV, which passes the limit of 5% that was set beforehand. Their deeper levels aren't checked.", "On 16 measured polarisabilities (of hydrides, halides, three metallocenes and OsO4), ωB97M-V is off by a mean of 0.31 Å³ (3.6%), which passes the limit of 6% that was set beforehand, as do its trends. It had no case like this one, so this counts as unchecked."], "vertical_ionisation_energy_eV": {"ωB97M-V": 7.34, "PBE0-D3(BJ)": 7.32, "r²SCAN-D4": 7.27, "B2GP-PLYP-D3(BJ)": 7.29, "CCSD(T)": 7.35}, "Hartree–Fock_orbitals_[binding_eV,kinetic_eV,electrons]": [[8.7, 56.1, 1, "moved to the ionisation energy"], [11.7, 34.9, 2], [11.9, 31.8, 3], [12.1, 38.9, 2], [12.2, 44.4, 1], [12.4, 105.4, 1], [12.7, 28.5, 2], [14.4, 33.0, 4], [15.8, 43.3, 2], [17.4, 44.5, 2], [17.5, 29.4, 2], [22.7, 40.8, 2], [27.3, 40.1, 2], [28.1, 16.0, 2], [35.5, 70.9, 2], [48.0, 65.0, 3], [51.6, 65.1, 3], [78.3, 36.9, 1], [81.4, 37.0, 1], [306.0, 436.0, 4], [558.7, 794.4, 2]], "BEB_cross_section_Å²": {"8 eV": 0.0598, "10 eV": 0.25, "12 eV": 0.46, "15 eV": 1.94, "20 eV": 4.88, "30 eV": 9.05, "50 eV": 12.6, "70 eV": 13.4, "100 eV": 13.2, "200 eV": 10.7, "500 eV": 6.38, "1000 eV": 3.9}, "its_peak": {"eV": 78, "Å²": 13.5}, "BEB_rate_coefficient_for_Maxwellian_electrons_m³_per_s": {"kT = 2 eV": {"value": 4.1e-16, "with_the_methods'_highest_and_lowest_ionisation_energies": [4.1e-16, 4.2e-16]}, "kT = 3 eV": {"value": 2.9e-15, "with_the_methods'_highest_and_lowest_ionisation_energies": [2.9e-15, 2.9e-15]}, "kT = 5 eV": {"value": 1.8e-14, "with_the_methods'_highest_and_lowest_ionisation_energies": [1.8e-14, 1.8e-14]}, "kT = 10 eV": {"value": 9.2e-14, "with_the_methods'_highest_and_lowest_ionisation_energies": [9.2e-14, 9.2e-14]}}, "on_G₀W₀'s_levels": {"G₀W₀_levels_[binding_eV,kinetic_eV,electrons,make-up]": [[7.4, 57.4, 1, "52% Ti 3d, 42% Ti 4s"], [8.7, 104.3, 1, "94% Ti 3d"], [10.9, 41.8, 2, "42% Cl 3p, 40% O 2p"], [10.9, 42.0, 2, "42% O 2p, 34% Cl 3p"], [11.3, 32.2, 2, "60% Cl 3p"], [11.3, 36.5, 2, "52% Cl 3p, 22% O 2p"], [11.9, 29.2, 2, "86% Cl 3p"], [13.8, 33.4, 4, "48% C 2p, 34% H 1s"], [14.7, 42.7, 2, "53% C 2p, 30% O 2p"], [16.1, 45.9, 2, "38% O 2p, 35% C 2p"], [16.4, 29.0, 2, "57% C 2p, 24% H 1s"], [20.5, 42.4, 2, "31% C 2s, 30% H 1s"], [23.6, 16.6, 2, "88% Cl 3s"], [24.1, 41.4, 2, "48% C 2s, 25% H 1s"], [30.4, 70.9, 2, "62% O 2s"], [42.8, 64.5, 3, "99% Ti 3p", "DFT's"], [44.5, 64.8, 3, "99% Ti 3p", "DFT's"], [68.1, 36.6, 1, "99% Ti 3s", "DFT's"], [69.7, 36.8, 1, "99% Ti 3s", "DFT's"], [280.2, 435.5, 4, "99% C 1s", "DFT's"], [522.9, 793.8, 2, "100% O 1s", "DFT's"]], "BEB_cross_section_Å²": {"8 eV": 0.053, "10 eV": 0.285, "12 eV": 0.857, "15 eV": 2.73, "20 eV": 6.07, "30 eV": 10.7, "50 eV": 14.4, "70 eV": 15.2, "100 eV": 14.9, "200 eV": 11.9, "500 eV": 7.09, "1000 eV": 4.32}, "its_peak": {"eV": 75, "Å²": 15.3}, "BEB_rate_coefficient_for_Maxwellian_electrons_m³_per_s": {"kT = 2 eV": 5.5e-16, "kT = 3 eV": 3.8e-15, "kT = 5 eV": 2.3e-14, "kT = 10 eV": 1.1e-13}, "agreement": "Its first level, at 7.39 eV, is 1% above ωB97M-V's vertical ionisation energy. Its peak is 13% above that on Hartree–Fock's levels, and its rate at kT = 3 eV is 33% above theirs."}, "in_ωB97M-V": {"dipole_moment_D": 3.55, "mean_polarisability_Å³": 13.0}, "atoms_in_ωB97X-D3(BJ)_Å": "Ti 0.000 0.000 0.000; Cl -1.546 1.231 1.123; C 3.524 -0.806 -1.676; C 2.205 -1.559 -1.725; O 1.224 -0.909 -0.958; H 3.401 0.206 -2.070; H 4.280 -1.321 -2.274; H 3.885 -0.736 -0.647; H 2.334 -2.578 -1.341; H 1.850 -1.638 -2.759", "run_times": ["ωB97X-D3(BJ) relaxations of a neutral species, with its vibrations, and its single points in four functionals and with spin–orbit coupling, and its ions at that structure, its Hartree–Fock orbitals and its dipole in small fields, in PySCF (10 atoms): 2,068 s on 4 vCPUs (AMD EPYC).", "ωB97X-D3(BJ) single points of a neutral and its cation, with the neutral's Hartree–Fock orbitals and G0W0 levels, in PySCF (10 atoms): 132 s on 4 vCPUs (Intel Xeon)."]}